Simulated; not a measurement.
{"formula": "NaGdCoWO6", "space_group": "P2_1", "property": "electronic permittivity and Born charges", "method": {"name": "HSE06 perturbation theory, with the ions held, on the structure from r²SCAN+U (U = 2.3 eV on Co and 3 eV on W), in its magnetic order", "program": "dft", "known_error": "In our tests of HSE06 on 15 magnetic insulators, beside four in which it gave no value or didn't finish, the electronic permittivity was typically 6% from the measured one, and no crystal's mean error was much over 10%, except in two compounds of Eu, whose values were 20 and 51% too high."}, "notes": ["The indices and the reflectance, at normal incidence, hold well below the gap and above the vibrations, and the polarisability is by Clausius and Mossotti's relation. A single permittivity is a mean over directions, and the single index and the reflectance follow from the mean electronic permittivity. The principal indices are listed lowest first, and the birefringence is their spread.", "Tensors have x along a and y in the plane of a and b, and a Born tensor is that of the atom at its site's listed position, with a row for each direction of the field. An element's sites are numbered in the structure's order.", "The structure's stability wasn't tested in HSE06.", "The values leave out spin–orbit coupling.", "The remaining notes are on the crystal's structure and ground state.", "In our tests on oxides, the gap in r²SCAN with a U missed measured ones by 0.5 eV on average, and was about as often too wide as too narrow.", "r²SCAN+U can choose the wrong magnetic order, or give one to a crystal that really has none."], "structure": {"cell": {"a": 5.388, "b": 5.543, "c": 7.811, "beta": 90.28}, "sites": [["Na", "2a", 0.2457, 0, 0.0008], ["Gd", "2a", 0.2637, 0.0968, 0.5004], ["Co", "2a", 0.2501, 0.5419, 0.7519], ["W", "2a", 0.2409, 0.5374, 0.2334], ["O", "2a", 0.0479, 0.2195, 0.7802], ["O", "2a", 0.074, 0.2422, 0.2137], ["O", "2a", 0.1504, 0.5061, 0.4938], ["O", "2a", 0.3313, 0.5689, 0.011], ["O", "2a", 0.4412, 0.8125, 0.312], ["O", "2a", 0.4698, 0.8403, 0.6905]], "relaxed_in": "r²SCAN+U (U = 2.3 eV on Co and 3 eV on W)", "starting_structure": "a calculated one from the Open Quantum Materials Database"}, "values": {"electronic_permittivity": 4.35, "refractive_index": 2.09, "principal_refractive_indices": [2.051, 2.091, 2.115], "birefringence": 0.064, "reflectance_below_the_gap": 0.124, "electronic_polarisability_Å3_per_formula_unit": 14.7, "electronic_permittivity_tensor": [[4.37, 0, -0.01], [0, 4.47, 0], [-0.01, 0, 4.21]], "born_charges_e": [{"site": "Na", "mean": 1.15, "tensor": [[1.11, -0.01, 0.11], [-0.05, 1.11, 0.03], [-0.05, -0.09, 1.24]]}, {"site": "Gd", "mean": 3.9, "tensor": [[4.19, -0.29, -0.02], [-0.3, 4.1, -0.31], [-0.04, -0.2, 3.42]]}, {"site": "Co", "mean": 2.65, "tensor": [[2.52, 0.26, -0.27], [-0.2, 2.76, -0.04], [0.23, 0.04, 2.66]]}, {"site": "W", "mean": 6.89, "tensor": [[6.97, 0.34, 0.24], [-0.03, 7.21, -0.07], [-0.31, -0.08, 6.5]]}, {"site": "O1", "mean": -2.31, "tensor": [[-3.15, -1.15, 0.18], [-1.41, -2.35, -0.03], [0.03, -0.09, -1.43]]}, {"site": "O2", "mean": -2.36, "tensor": [[-2.12, -1.16, -0.08], [-1.17, -3.43, 0.12], [-0.25, -0.07, -1.51]]}, {"site": "O3", "mean": -2.53, "tensor": [[-2.43, 0.26, 0.44], [0.39, -2.17, 0.13], [0.35, 0.13, -3.0]]}, {"site": "O4", "mean": -2.22, "tensor": [[-1.28, -0.12, 0.48], [-0.02, -1.18, 0.27], [0.73, 0.24, -4.21]]}, {"site": "O5", "mean": -2.6, "tensor": [[-2.65, -0.95, -0.51], [-0.89, -3.35, -0.84], [-0.3, -0.56, -1.81]]}, {"site": "O6", "mean": -2.57, "tensor": [[-3.16, -0.78, -0.55], [-0.69, -2.69, -0.21], [-0.39, -0.01, -1.86]]}]}, "ground_state": {"method": "r²SCAN+U", "program": "dft", "energy_above_hull_meV_per_atom": 0, "magnetic_order": "antiferromagnetic"}, "run_times": {"this_property": ["HSE06 single point (40 atoms, 12 k-points, spin-polarised): 30 min on 16 vCPUs (Intel Xeon).", "HSE06 DFPT permittivity and Born charges with their ground state (40 atoms, 12 k-points, further k-points of its own for the field's response, spin-polarised): 19 min on 32 vCPUs (Intel Xeon).", "Together these used 18 vCPU-hours."]}}